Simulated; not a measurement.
{"title": "Selective deposition: MoCl₅ [molybdenum pentachloride] on a layer of the inhibitor SiMe₂(NMe₂)₂ [bis(dimethylamino)dimethylsilane] on bare cubic TaN(100), distorted", "layer": {"each_molecule_binds_by": "SiMe₂(NMe₂)₂ → SiC₄H₁₂N* + C₂H₆N*", "molecules_in_the_full_cell": 2, "molecules_per_nm2": 1.3, "note": "The layer is taken as given here, whether or not it would form and last at a process's temperature."}, "notation": "A star marks what is bound to the surface, and an inhibitor's group is written as its formula in square brackets.", "series": [{"series": "Selective deposition: MoCl₅ [molybdenum pentachloride] on a layer of SiMe₂(NMe₂)₂ [bis(dimethylamino)dimethylsilane] on each surface", "what_changes": "the surface"}, {"series": "Selective deposition: each precursor on a layer of SiMe₂(NMe₂)₂ [bis(dimethylamino)dimethylsilane] on bare cubic TaN(100), distorted", "what_changes": "the precursor"}, {"series": "Selective deposition: MoCl₅ [molybdenum pentachloride] on a layer of each inhibitor on bare cubic TaN(100), distorted", "what_changes": "the inhibitor"}], "method": {"slab": "The slab was cut from the bulk crystal, with 3 atomic layers. The lowest is held at the bulk's places. The best arrangements from annealing with the learned potential PET-MAD-S were at most 0.01 eV lower in DFT. Learned potentials proposed the layer's packing. For this record DFT relaxed all but the 32 held atoms of the slab's 150 (Ta₄₈Si₂C₁₂H₃₆N₅₂), in a periodic cell of 12.41 by 12.41 Å at 90° (1.54 nm²) that is 22.5 Å high. Those atoms and that height are the full layer's.", "dft": "Plane-wave PAW DFT, with a cutoff of 510 eV (around which the plane waves fade out), a 3×3 mesh of k-points centred on Γ, Gaussian smearing of 0.2 eV and a dipole correction. Each gas is one molecule in a box, at the same cutoff. Structures were converged on r²SCAN+rVV10's own forces, to 0.05 eV/Å, or at worst 0.1, unless a doubt says otherwise, by our optimiser, in which a learned potential only chooses the next point. Each energy is then a single point with a search for lower electronic states, magnetic ones included. The values in optB88-vdW and rev-vdW-DF2 are such single points on r²SCAN+rVV10's structures, and not those methods' own minima or saddles.", "search": "The structures were proposed by the potential PET-MAD (PET-MAD-S 1.6, learned from r²SCAN without spin), with D3(BJ) added. It would flatten this face, so its forces on the face's atoms were shifted to vanish at the clean slab's structure in DFT. For binding, the whole precursor was dropped on the layer from up to 32 starts, and the lowest were briefly annealed with the layer. A reaction's own start counts as bound too, unless the potential's way in to it has a hump that would hinder it. A lower start behind such a hump is noted, or listed as a reaction if it binds by over 1.8 eV. Each search's energies count from the lowest, in DFT, of a few forms of the layer alone, among them any lower one that it had itself made. These reactions were searched, unless a note says otherwise: the sort that is fastest on the clean face and up to two others, at the roomiest places that the layer leaves, and the likeliest of a few sorts of attack on the inhibitor. For each, the precursor was lowered into the layer from up to 32 starts, held with its bonds half made, and annealed. The lowest structures were climbed to saddles, or scanned along those bonds. Where the top was low, the precursor was also drawn back out by stages, to look for a higher point on its way in. DFT then converged the best path's top and its products, but didn't follow the path between them. A saddle has a negative curvature in DFT along the reacting bonds, and may have soft unstable motions besides. Where none was reached, the top is a structure that springs held, without the springs' energy, which can lie above or below the true saddle. Where the way in has a top too, the values are for the one whose free energy at 500 K is estimated to be higher, and each rate takes whichever is higher by its own method and temperature. A second learned potential also annealed some of the best structures, and its structure is used where DFT found that clearly lower. A lower pose or path, or another reaction altogether, may exist.", "states": "All of these are r²SCAN+rVV10's, unless a key names another method. An atom's number is its place in the cell, and a bonded neighbour is any atom within about 1.3 times the sum of the covalent radii, which at a saddle can be a mere contact. Energies count from the surface before the step, with any arriving gas far away. Atoms' moments are Hirshfeld's. The dipole is the whole cell's, and is positive where its positive end is on top. The room above a site is the mean distance to the inhibitors' nearest heavy atom from points 1.5, 3 and 4.5 Å above it, each counted up to 6 Å. Positions are those of the precursor and the atoms that hold it, with the vacuum along +z.", "rates": "Rates are by transition-state theory, from each named method's energies on r²SCAN+rVV10's structures, with a value for each temperature. The spread is the range of the methods' logarithms. rev-vdW-DF2 and optB88-vdW are close kin, so their agreement shows little. Gases are ideal, with their translation, rigid rotation, symmetry number and spin. Vibrations from the clean face are r²SCAN+rVV10's harmonic ones for the same sort of state without the inhibitor, so they leave out any entropy that crowding takes. Estimated vibrations come from a rule of ours, which turns a gas's rigid motions into soft vibrations and is fitted to calculated ones, so their prefactors are only typical ones. On 919 calculated states, most of them outside that fit, it misses the free energy's thermal part by 12% on average (about 13-fold in a rate at 280 °C), and by far more with bulky ligands, so it's shifted to match a like calculated state where there is one. Every site is taken to cover 0.2 nm², to match the calculated one, to ignore its neighbours and to trap each molecule that strikes it while it's empty. Desorption follows from that by detailed balance. “At once” marks a constant over kT/h, about 10¹³ s⁻¹, where this theory fails and no spread is given. A reaction's rate is how fast an unreacted site is converted for good, if that were its only reaction. A product can fall back until its by-product leaves, or until a further step uses it up, which is assumed to take a second. Only the time that a site spends unreacted is counted, so a rate can exceed that step's. The rate includes the wait for a molecule, so it can't exceed the collisions, and methods that all reach that limit may still differ on the barrier. Tunnelling, other conformers and a weakly bound molecule's free gliding are left out, so the spread isn't the whole error. These are single steps on an ideal face, and not rates of growth."}, "known_errors": ["This method's transition states missed our check against measurements: r²SCAN+rVV10 put 18 of 19, mostly of small molecules on silicon and metals, lower against the gas than experiments do, and was off by 0.38 eV on average (76% of their mean size, or 3.7 decades in a rate at 250 °C), and rev-vdW-DF2 by 0.30 eV (59%). A second check judged r²SCAN+rVV10's mean errors by pass marks that we fixed beforehand. Its measurements are mostly of small molecules, and its desorptions mostly of weakly bound ones, near 200 K. The 55 free-energy barriers to desorption from metals were 22% off, mostly too high, which passes, but is no better than guessing one value for all (rev-vdW-DF2 was 30% off, mostly too low, and misses). Without Au and Ag r²SCAN+rVV10's error is 32%, which would miss. The 31 on bare oxides and graphite were 18% off, which passes (rev-vdW-DF2 was 29% off, and misses). The 20 prefactors of desorption were 1.5 decades off, mostly too high, which only just passes, but is no better than guessing one value for all. The 16 free-energy barriers to a first reaction on metals were 26% off, mostly too low, which misses (rev-vdW-DF2 was 26% off, mostly too low, and misses). The 14 free-energy barriers to a layer's decomposition on metals were 51% off, mostly too high, which misses, and is no better than guessing one value for all (rev-vdW-DF2 was 50% off, and misses). The worst was four times too high, in a perfect layer that left its fragments no free site, and 3 more layers gave no value. The 10 chances that a precursor reacts at a collision were 4.2 decades off, too high in 8, which misses, and is no better than guessing one value for all (rev-vdW-DF2 was 4.0 decades off, too high in 8, and misses). About half of those references are our estimates from the dose that saturates a face, whereas the calculation is for its best site. The 12 chances that H₂ or CH₄ reacts at a collision with a metal were 1.6 decades off, too high in 12, which passes (rev-vdW-DF2 was 1.0 decades off, too high in 10, and passes). The 43 full layers' densities were 27% off, which misses. On metals the outcome was right for 42 of 43 molecules that react on heating, and 18 of 27 that leave whole, which misses. Another 5 of its slowest cases hadn't ended. No rate was checked for a precursor of Mo, Ru or Hf, on a native oxide, or for any precursor on a layer.", "The layer is one packing in a small periodic cell, on an ideal slab, and a missing molecule repeats in every cell. A real layer has a range of gaps, and boundaries and dirt, and can spread aside to make room. A co-reactant can also change it, as by hydrolysing a silane's remaining ligands. So these numbers don't say whether a real film grows. No barrier in a layer has been checked against a measurement.", "Forty cases on layers were searched again, from another seed and with twice the effort. In r²SCAN+rVV10, 76 bound states moved by 0.06 eV on average (5% of the binding), and three were lower by 0.2 to 0.9 eV. 126 reactions' tops moved by 0.15 eV (13% of their mean distance from the gas's level): 12 were lower by 0.2 to 1.3 eV, and 14 higher by 0.2 to 1.0. So the fastest rate at 250 °C moved over a hundredfold on 17 of 75 faces. Both searches share their potentials and their rules for sites, and can miss the same path.", "Outside the rates, energies are electronic ones, extrapolated to no smearing, with no zero-point, thermal or entropy terms and no spin–orbit coupling. They hold for this slab and coverage, and the slab's size wasn't varied for this case.", "These are calculated steps on ideal slabs, and no forecast of whether or where a film grows, even where the methods agree. A rule that we built on such steps called 22 of 50 published cases of selective deposition rightly (44%), where always saying “no selectivity” gets 25.", "The TaN(100) slab isn't in its lowest form. The values here count from the slab as it was prepared, unless they say otherwise. We didn't test whether a state has taken a lower form.", "Our TaN(100) has only three planes, which may be too few. "], "doubts": ["Real cubic TaN has vacancies. This perfect, thin slab distorts, which lifts one top N in four and lowers the energy by about 0.17 eV for each top Ta. That pattern is this cell's, not a measured one, and an adsorbate can change it."], "on_the_full_layer": {"doubts": ["Some of these results are doubtful; see the notes after them."], "the_layer_alone": {"room_above_the_roomiest_site_Å": 3.8, "moments_muB": {"cell": 0.06}, "work_function_eV": 2.2, "cell's_moment_by_method_muB": {"r²SCAN+rVV10": 0.1, "rev-vdW-DF2": 0.0, "optB88-vdW": 0.0}, "dipole_e_Å": 1.32}, "binding": {"value": {"quantity": "adsorption energy of the whole precursor, which is negative where it binds", "eV": {"r²SCAN+rVV10": -6.14, "optB88-vdW": -5.44, "rev-vdW-DF2": -5.3}, "agreement": "The slab's 3 methods with dispersion agree on the sign, and span 0.84 eV, or 14% of r²SCAN+rVV10's value."}, "held_by": "bonding of its Cl to the face's Ta and bonding of its Mo to the face's N", "shortest_distances_Å": {"its Cl to the face's Ta": 2.42}, "height_of_its_Mo_above_the_undisturbed_layer's_highest_heavy_atom_Å": -1.6, "bader_charge_of_the_bound_molecule_e": -1.85, "notes": ["optB88-vdW's values are less sure, since the program warned of the bound precursor (density in vacuum).", "In optB88-vdW the atoms' moments differ much from r²SCAN+rVV10's in the bound precursor and the layer alone.", "rev-vdW-DF2's values are less sure, since the program warned of the bound precursor (density in vacuum).", "In rev-vdW-DF2 the atoms' moments differ much from r²SCAN+rVV10's in the bound precursor and the layer alone."]}, "reactions": [{"sort": "scission of its Mo–Cl bond", "equation": "MoCl₅ → MoCl₄* + Cl*"}], "not_searched": ["No further reaction was searched, since in the learned potential the precursor reacts freely with the face itself."], "note_on_the_rates": "The bound precursor hardly leaves at these temperatures, so its metal is taken up however slowly it then reacts.", "rates": {"celsius": [250, 400, 550], "gas_pressure_Pa": 10, "log10_collisions_with_a_site_per_second": [4.1, 4.1, 4.0], "the_whole_molecule": {"vibrations": "estimated", "entropy_of_adsorption_J_per_mol_K_at_400_C_and_1_bar": -225, "desorption": {"log10_prefactor_per_second_at_400_C": 19.6, "arrhenius_activation_energy_eV_at_400_C": {"r²SCAN+rVV10": 5.99, "rev-vdW-DF2": 5.16, "optB88-vdW": 5.29}, "log10_rate_constant_per_second": {"r²SCAN+rVV10": [-38.1, -25.2, -17.1], "rev-vdW-DF2": [-30.1, -19.0, -12.0], "optB88-vdW": [-31.4, -20.0, -12.8], "spread": [8.0, 6.2, 5.1]}}, "log10_share_of_sites_taken_if_it_did_not_react": {"r²SCAN+rVV10": [0.0, 0.0, 0.0], "rev-vdW-DF2": [0.0, 0.0, 0.0], "optB88-vdW": [0.0, 0.0, 0.0], "spread": [0.0, 0.0, 0.0]}}, "reactions": [{"equation": "MoCl₅ → MoCl₄* + Cl*"}]}, "notes_on_the_results": {"doubts": ["The single point of the layer alone lies 0.05 eV below the run that made its structure, so the two are probably in different electronic states.", "The program warned of the electronic state or energy of the layer alone (changed order)."]}}, "on_the_layer_with_one_molecule_missing": {"doubts": ["Some of these results are doubtful; see the notes after them."], "the_layer_alone": {"room_above_the_roomiest_site_Å": 5.6, "moments_muB": {"cell": 0.26}, "work_function_eV": 2.6, "dipole_e_Å": 1.02}, "binding": {"value": {"quantity": "adsorption energy of the whole precursor, which is negative where it binds", "eV": {"r²SCAN+rVV10": -8.4, "optB88-vdW": -7.72, "rev-vdW-DF2": -7.55}, "agreement": "The slab's 3 methods with dispersion agree on the sign, and span 0.85 eV, or 10% of r²SCAN+rVV10's value."}, "held_by": "bonding of its Cl to the face's Ta and bonding of its Mo to the face's N", "shortest_distances_Å": {"its Cl to the face's Ta": 2.41}, "height_of_its_Mo_above_the_undisturbed_layer's_highest_heavy_atom_Å": -1.5, "bader_charge_of_the_bound_molecule_e": -1.8, "notes": ["In optB88-vdW the atoms' moments differ much from r²SCAN+rVV10's in the bound precursor and the layer alone.", "In rev-vdW-DF2 the atoms' moments differ much from r²SCAN+rVV10's in the bound precursor and the layer alone."]}, "reactions": [{"sort": "scission of its Mo–Cl bond", "equation": "MoCl₅ → MoCl₄* + Cl*", "outcome": "Its products didn't keep their bonds as DFT relaxed them."}], "not_searched": ["No further reaction was searched, since in the learned potential the precursor reacts freely with the face itself."], "note_on_the_rates": "The bound precursor hardly leaves at these temperatures, so its metal is taken up however slowly it then reacts.", "rates": {"celsius": [250, 400, 550], "gas_pressure_Pa": 10, "log10_collisions_with_a_site_per_second": [4.1, 4.1, 4.0], "the_whole_molecule": {"vibrations": "estimated", "entropy_of_adsorption_J_per_mol_K_at_400_C_and_1_bar": -225, "desorption": {"log10_prefactor_per_second_at_400_C": 19.6, "arrhenius_activation_energy_eV_at_400_C": {"r²SCAN+rVV10": 8.26, "rev-vdW-DF2": 7.41, "optB88-vdW": 7.57}, "log10_rate_constant_per_second": {"r²SCAN+rVV10": [-60.0, -42.2, -31.0], "rev-vdW-DF2": [-51.8, -35.8, -25.7], "optB88-vdW": [-53.3, -37.1, -26.8], "spread": [8.2, 6.4, 5.3]}}, "log10_share_of_sites_taken_if_it_did_not_react": {"r²SCAN+rVV10": [0.0, 0.0, 0.0], "rev-vdW-DF2": [0.0, 0.0, 0.0], "optB88-vdW": [0.0, 0.0, 0.0], "spread": [0.0, 0.0, 0.0]}}}, "notes_on_the_results": {"doubts": ["The program warned of the electronic state or energy of the layer alone (changed order).", "No reaction with lasting products was found, which doesn't show that there is none."]}}, "run_times": ["annealing of the layer with the learned potential PET-MAD and D3(BJ), 2 runs (123 to 150 atoms): 246 to 316 s each on 16 vCPUs (Intel Xeon).", "search for the precursor's poses on the layer with the learned potential PET-MAD and D3(BJ), 2 runs (129 to 156 atoms): 657 to 929 s each on 16 vCPUs (AMD EPYC, Intel Xeon).", "search for the precursor's reaction in the layer with the learned potential PET-MAD and D3(BJ), 2 runs (129 to 156 atoms): 2,040 to 3,001 s each on 16 vCPUs (AMD EPYC, Intel Xeon).", "r²SCAN+rVV10 relaxation of a molecule in the DFT code, with the learned potential PET-MAD choosing the steps (6 atoms): 102 s on 8 vCPUs (AMD EPYC).", "r²SCAN+rVV10 single point of a molecule in the DFT code, with a search for lower electronic states (6 atoms): 49 s on 8 vCPUs (AMD EPYC).", "r²SCAN+rVV10 relaxation, with the learned potential PET-MAD choosing the steps, 6 runs (129 to 156 atoms): 2,196 to 5,786 s each on 32 vCPUs (AMD EPYC, Intel Xeon).", "anneals by molecular dynamics, and relaxations with a learned potential, and not DFT, 3 runs (129 to 156 atoms): 158 to 338 s each on one shared H100.", "r²SCAN+rVV10 single point, with a search for lower electronic states, 6 runs (123 to 156 atoms): 1,083 to 8,187 s each on 32 vCPUs (AMD EPYC, Intel Xeon).", "r²SCAN+rVV10 relaxation, with the learned potential PET-MAD choosing the steps, 2 runs (123 to 150 atoms): 137 to 143 s each on 16 vCPUs (AMD EPYC).", "r²SCAN+rVV10 search for a saddle in the DFT code, with the learned potential PET-MAD choosing the steps (156 atoms): 6,271 s on 32 vCPUs (AMD EPYC).", "rev-vdW-DF2 single point, with a search for lower electronic states, 6 runs (123 to 156 atoms): 377 to 1,205 s each on 32 vCPUs (AMD EPYC, Intel Xeon).", "optB88-vdW single point, with a search for lower electronic states, 6 runs (123 to 156 atoms): 360 to 967 s each on 32 vCPUs (AMD EPYC, Intel Xeon).", "rev-vdW-DF2 single point of a molecule in the DFT code, with a search for lower electronic states (6 atoms): 35 s on 8 vCPUs (AMD EPYC).", "optB88-vdW single point of a molecule in the DFT code, with a search for lower electronic states (6 atoms): 52 s on 8 vCPUs (AMD EPYC)."]}